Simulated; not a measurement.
{"formula": "Fe2TiO5", "space_group": "C2/c", "property": "magnetic ordering temperature, exchange couplings and magnons", "method": {"name": "r²SCAN linear response, with a classical Monte Carlo", "program": "The DFT code and UppASD 6.0.2"}, "notes": ["The spins are turned slightly, with all the electrons free to relax, and the energy is mapped on E = −Σ J e·e over pairs of unit vectors, so a positive J favours parallel spins.", "The magnons are from linear spin-wave theory without anisotropy.", "The response leaves out the U with which the crystal was relaxed.", "The Curie–Weiss temperature is much rougher than an ordering temperature, and can have the wrong sign where couplings compete.", "A coupling's neighbours are the number of such pairs that an atom of its first site has, on average.", "With the same couplings, quantum spins S would have mean-field and Curie–Weiss temperatures (S + 1)/S times as large as these classical ones.", "An element's sites are numbered as they come in the structure.", "The remaining notes are on the crystal's structure and ground state.", "A real form can lie above another if it is made at high pressure or temperature. DFT can also misrank two forms, as r²SCAN puts rutile above anatase, and hcp Co above bcc.", "In our tests on oxides, the gap in r²SCAN with a U missed measured ones by 0.5 eV on average, and was about as often too wide as too narrow.", "r²SCAN+U can choose the wrong magnetic order, or give one to a crystal that really has none."], "values": {"neel_temperature_K": 505, "mean_field_temperature_K": 781, "curie_weiss_temperature_K": -760, "model_keeps_the_order": true, "magnon_bandwidth_meV": 89, "fastest_magnon_speed_km_per_s": 28, "slowest_magnon_speed_km_per_s": 19, "mean_spins_with_what_they_induce_μB": {"Fe": 4.78}, "chief_couplings": [{"pair": "Fe–Fe", "distance_Å": 2.87, "neighbours": 1, "spins": "parallel", "J_meV": 2.7}, {"pair": "Fe–Fe", "distance_Å": 3.36, "neighbours": 2, "spins": "opposed", "J_meV": -61.1}, {"pair": "Fe–Fe", "distance_Å": 3.4, "neighbours": 1, "spins": "opposed", "J_meV": -11.0}, {"pair": "Fe–Fe", "distance_Å": 3.53, "neighbours": 2, "spins": "opposed", "J_meV": -27.3}, {"pair": "Fe–Fe", "distance_Å": 5.03, "neighbours": 2, "spins": "parallel", "J_meV": 1.3}, {"pair": "Fe–Fe", "distance_Å": 5.66, "neighbours": 4, "spins": "opposed", "J_meV": -0.8}]}, "structure": {"cell": {"a": 10.143, "b": 5.028, "c": 7.053, "beta": 111.07}, "sites": [["Fe", "8f", 0.1353, 0.4954, 0.2282], ["Ti", "4a", 0, 0, 0], ["O", "4e", 0, 0.8135, 0.25], ["O", "8f", 0.0824, 0.3333, 0.4505], ["O", "8f", 0.1849, 0.1523, 0.1503]], "relaxed_in": "r²SCAN+U (U = 2.5 eV on Fe and 1.4 eV on Ti)", "starting_structure": "a calculated one from the Materials Project"}, "ground_state": {"method": "r²SCAN+U", "program": "dft", "energy_above_hull_meV_per_atom": 32, "magnetic_order": "antiferromagnetic"}, "notes_on_the_results": {"notes": ["In this calculation it is an insulator. The moment on O1 (0.15 μB) counts as induced, and not as a spin. Induced moments are by Hirshfeld's partitioning.", "All of one atom's couplings add up to: Fe +202 meV. In such a sum each counts as positive where it favours this order. The model fades them out between 7 and 14 Å, and each sum is of the faded ones, though the chief couplings are given whole. In the model, parallel spins lie 199 meV per spin above this order, with the structure held.", "In the model this order is stable against every small turn, so no spiral, canting or other order lies lower.", "The response is on a k-mesh of 60 points, with a smearing of 0.05 eV.", "For Cr, Mn, Fe and Ni, r²SCAN's couplings are usually too strong (judging by Alaei et al., arXiv:2504.15764). Classical spins order too low, which partly hides that in the temperature.", "The remaining notes are on the crystal's structure and ground state.", "Another structure of this formula, one from the Materials Project in space group Cmc2_1, lies 13 meV per atom below the crystal."]}, "run_times": {"this_property": ["r²SCAN single point (32 atoms, 50 k-points, spin-polarised, light settings): 33 s on 16 vCPUs (AMD EPYC).", "r²SCAN single point with exchange couplings (32 atoms, 60 k-points, spin-polarised): 2.8 min on 16 vCPUs (Intel Xeon).", "UppASD, classical Heisenberg Monte Carlo temperature scan with the model's ground state and spin waves (8 spins and 1,076 couplings per cell, supercells of some thousands of spins): 2.6 min on 2 vCPUs (AMD EPYC).", "Together these used 59 vCPU-minutes."]}}